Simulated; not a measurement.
{"formula": "NaBrF6", "space_group": "R-3", "property": "relaxed structure and formation energy", "method": {"name": "r²SCAN", "program": "dft", "known_error": "On oxides and halides in our tests, it missed measured formation enthalpies by 0.07 eV per atom and volumes by 1% on average. Its competing phases and elements may have used any of our builds. Put on one zero, their energies agreed within 0.13 meV per atom in nine of ten, but about one magnetic run in fifty ended in another state."}, "notes": ["A learned potential took the relaxation's first steps, and DFT finished it. No distortion of lower symmetry was looked for, except any that an order of spins or orbitals brings, so the crystal may be unstable against one.", "The hull is built from a list of measured and predicted phases of these elements, in the same method. Most of those were relaxed by a learned potential and then loosely by DFT, which in a few left the potential's cell as it was.", "The formation energy is relative to bcc Na, solid Br₂ and F₂ molecules.", "The gap of a halide in r²SCAN is typically 25 to 35% too narrow, by our tests."], "values": {"formation_energy_eV_per_atom": -1.502, "energy_above_hull_meV_per_atom": 0, "cohesive_energy_eV_per_atom": 2.46, "band_gap_eV": 4.43, "gap_is_direct": false, "least_direct_gap_eV": 4.44, "density_g_per_cm3": 3.11, "volume_Å3_per_atom": 14.49, "magnetic_order": "none", "dimensions_of_bonding": 3, "is_polar": false, "nearest_neighbours_Å": {"Br–F": 1.88, "Na–F": 2.3}, "neighbours": {"Na": "6 F at 2.30 Å [NaF₆ octahedron]", "Br": "6 F at 1.88 Å [BrF₆ octahedron]", "F": "1 Br at 1.88 Å and 1 Na at 2.30 Å"}, "lowest_mixture_of_other_formulas": [{"formula": "BrF5", "space_group": "P-1", "share_of_atoms": 0.75, "formation_energy_eV_per_atom": -0.994, "structure_is_by_analogy": true}, {"formula": "NaF", "space_group": "Fm-3m", "share_of_atoms": 0.25, "formation_energy_eV_per_atom": -2.951, "structure_is_from": "the Materials Project"}], "energy_above_that_mixture_meV_per_atom": -18}, "structure": {"cell": {"a": 5.222, "c": 14.725}, "sites": [["Na", "3a", 0, 0, 0], ["Br", "3b", 0, 0, 0.5], ["F", "18f", 0.0005, 0.293, 0.574]], "relaxed_in": "r²SCAN", "before_relaxation": {"source": "a calculated one, made by putting other elements into a structure from the Materials Project or the Crystallography Open Database and relaxing it with the learned potential PET-OMat", "space_group": "R-3", "cell": {"a": 5.502, "c": 14.904}, "sites": [["Na", "3a", 0, 0, 0], ["Br", "3b", 0, 0, 0.5], ["F", "18f", 0.0215, 0.2921, 0.5736]]}}, "notes_on_the_results": {"notes": ["Through its 6 F, Na shares corners with 6 Br. Through its 6 F, Br shares corners with 6 Na.", "Another structure of this formula, one from Alexandria in space group C2/m, lies 20 meV per atom above the crystal.", "The relaxed crystal is itself among the listed phases, one from our own calculations.", "No moments survive from a start with parallel spins.", "The band gap is indirect, from a point near k = (0.26, 0.02, 1.49) to the zone-boundary point k = (0.5, 0, 0.5). The least direct gap lies at the zone-boundary point k = (0, 0, 1.5). Here k is in the reciprocal axes of the conventional cell."]}, "run_times": {"relaxation_and_ground_state": ["The learned potential PET-MAD, first guess at the structure, which DFT may not use (8 atoms): 13 s on 4 vCPUs (AMD EPYC).", "r²SCAN single point, 2 runs (8 atoms): 7 s (98 k-points, spin-polarised) and 9 s (7×7×7 k-mesh) on 4 vCPUs (Intel Xeon).", "r²SCAN relaxation (8 atoms, 98 k-points, 6 steps): 10 s on 4 vCPUs (Intel Xeon).", "r²SCAN single point with band energies, 3 runs (8 atoms, 98 k-points): from 6 s (bands at 7 k-points) to 10 s (bands at 92 k-points) on 4 vCPUs (Intel Xeon), summing to 24 s.", "Together these used 4.2 vCPU-minutes."]}}